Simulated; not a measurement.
{"formula": "SrCu2BSe4", "space_group": "I-42m", "property": "orbital make-up of the electronic states", "method": {"name": "r²SCAN, with Löwdin's projections of the states", "program": "our DFT code", "known_error": "In our tests on 61 crystals, our DFT code and VASP agreed within 0.05 eV on a centre and 1 point on a share nine times in ten, but another choice of orbitals often changes a share by 10 to 60% of itself, and typically moves a centre by 0.1 eV, or by 0.3 for an early metal's d and 0.7 for a metal's p."}, "notes": ["Our DFT code projects the states on free atoms' orbitals, made orthogonal by Löwdin's method, and our own script averages over energy, so counts and shares are approximate.", "A shell's centre is the mean energy of the middle 80% of its filled states, over all its element's atoms, and its marks are the means around their 10% and 90% points. Its count includes its share of the bonds, so a formally empty shell has one too.", "Energies are from the Fermi level, and states are counted down to −12 eV, or −17 for B 2p and Se 4p. A shell may have gaps between its marks, so its centre is a mean and needn't be a level. Weight in a distant band can pull a mark far out, and the centre too.", "Densities of states are of both spins, and are converged to about 5%, except beside narrow peaks and in dips. Those at the Fermi level are averaged over about 0.1 eV, so beside a steep edge they take in its tail.", "The rest of the states lies in shells that aren't named, such as most elements' outer s, or in no orbital, as between the atoms. Most metals' empty p shells aren't projected on, so their neighbours' counts and shares take in part of that weight.", "The empty d shell of Sr is projected on for the shares, and not for the counts.", "The d shell of Sr is wide enough to take in part of the neighbours' states, so its weight at the Fermi level can be too high.", "These states are calculated without spin–orbit coupling, which would split Se 4p."], "values": {"filled_shells": {"Cu 3d": {"electrons_per_atom": 9.7, "centre_eV": -2.23, "lower_mark_eV": -3.5, "upper_mark_eV": -1.1}, "B 2p": {"electrons_per_atom": 2.3, "centre_eV": null, "lower_mark_eV": null, "upper_mark_eV": -2.2}, "Se 4p": {"electrons_per_atom": 4.7, "centre_eV": -3.18, "lower_mark_eV": -6.0, "upper_mark_eV": -0.8}}, "states_at_the_fermi_level_per_eV_per_atom": 0.52, "mean_states_per_eV_per_atom_in_ranges_from_the_fermi_level": {"−1.5 to 0 eV": 0.61, "−0.3 to 0 eV": 0.42, "0 to 0.3 eV": 0.35, "0 to 1.5 eV": 0.084}, "shares_at_the_fermi_level_percent": {"Se 4p": 57, "Cu 3d": 33, "Sr 4d": 2, "B 2p": 2, "the rest": 5}, "states_at_the_fermi_level_per_eV_per_atom_of_its_element": {"Sr 4d": 0.085, "Cu 3d": 0.69, "B 2p": 0.081, "Se 4p": 0.59}}, "structure": {"cell": {"a": 6.426, "c": 7.892}, "sites": [["Sr", "2a", 0, 0, 0], ["Cu", "4d", 0, 0.5, 0.25], ["B", "2b", 0, 0, 0.5], ["Se", "8i", 0.1864, 0.1864, 0.3518]], "relaxed_in": "r²SCAN", "starting_structure": "a calculated one from the Alexandria database"}, "ground_state": {"method": "r²SCAN", "program": "our DFT code", "energy_above_hull_meV_per_atom": 43, "magnetic_order": "none"}, "notes_on_the_results": {"notes": ["Part of B 2p lies far down, among the s bands, which pull its lower mark down to −13.3 eV, and can pull its centre too, which comes out at −6.52 eV, so neither is given as a value.", "Within 1.5 eV of the Fermi level the density of states, per eV and atom and averaged over about 0.1 eV, is highest (0.97) at −1.25 eV. Within 1.5 eV of the Fermi level it is lowest (0.000) at +1.40 eV."]}, "run_times": {"this_property": ["Our DFT code, r²SCAN single point with density of states, 2 runs (8 atoms, 8×8×8 k-mesh, 15×15×15 k-mesh for the density of states): 32 to 33 s each on 16 vCPUs (AMD EPYC).", "Of these, the runs added for the analysis of the shells (methods run: r²SCAN) used 8.8 vCPU-minutes.", "Of these, the runs added for the analysis of the Fermi level (methods run: r²SCAN) used 8.5 vCPU-minutes.", "A calculation may also rest on runs that weren't added for it."]}}